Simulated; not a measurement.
{"material": "ErPt₂ on Si(111)", "family": "metallic compounds on silicon and germanium", "design": {"semiconductor": "Si", "face": "(111)", "contact": "ErPt2"}, "name": "ErPt₂ on Si(111)", "semiconductor": "Si", "semiconductor_face": "(111)", "contact": "ErPt2", "contact_structure": "relaxed from COD 1524291", "contact_space_group": "Fd-3m", "spin": "none, so any magnetic order is left out", "terminating_element": null, "segregated_element": null, "method": "Periodic cells of alternating semiconductor and contact, each with two interfaces and its own orientation of the contact, which takes the strain. The learned potential PET-MAD chose each cell's endings and arrangement. Our DFT code then relaxed all but the semiconductor's middle in r²SCAN (PAW, 480 eV). That build's own runs of the bulk crystals set its energies and levels against tables of the crystals' lattices, energies of formation and HSE06 band edges. The potential searched each cell twice, on slabs with 6 and with 12 Å of the contact, and the first structure was kept unless the second was over 0.02 J/m² lower by that potential. A barrier joins r²SCAN's Fermi level to the bulk's HSE06 band edges through the electrostatic potential in that middle, with spin–orbit coupling in the valence edge. It and the interface energy are means of the cell's two interfaces. The interface energy is against the bulk semiconductor and the strained contact, whose strain energy is the learned potential's, at the chemical potentials given, which are in the middle of any range that is left free, and against the pure element for any added atoms. That with no reservoir has each cell at the potentials that favour it least, of those that the two crystals allow. A relaxation has settled once its forces are under 0.12 eV/Å and the next step promises under 0.03 eV, or once they are under 0.35 eV/Å and two steps have gained under 0.03 eV.", "check_against_measurements": {"summary": "This method failed its comparison with measurements on such contacts. Against published barriers of 12 compound contacts on Si and Ge, half of them sputtered nitrides and most with one reading, it was 0.30 eV off (root mean square). The difference between two contacts was 0.36 eV off, which is worse than the 0.26 eV of predicting none, and had the right sign in only 7 of 18 pairs that differ by 0.2 eV or more. Three of the nitrides, including the worst miss, had an amorphous layer at the interface, which the calculation lacks, but it fails without them too. SiGe and interface energies are unchecked. So these values are this method's, and aren't known to be a real contact's.", "properties": {}}, "notes": ["the 4f electrons of Er are held in the core, as for a trivalent atom", "every interface is clean and at 0 K; the search lets the outer 3 to 4 Å of each crystal mix, which for a reactive metal can take up most or all of the contact, as that may be only 11 Å thick", "the search is short and can miss the lowest arrangement, and the barriers have no image lowering or band bending", "the k-mesh is shifted to leave out the zone's centre, so states at a band's very edge aren't sampled; a negative barrier means that the Fermi level lies in the band, and its size is rough", "VASP supplied the band edges' small steps from the k-mesh to the true extrema, and the spin–orbit shift", "the learned potential was given Y in place of Er"], "caution": "Some of these results are doubtful; see the notes after them.", "electron_barrier_eV": 0.63, "hole_barrier_eV": 0.49, "hse06_band_gap_eV": 1.12, "interface_energy_J_per_m2": -0.85, "interface_energy_with_no_reservoir_J_per_m2": -0.49, "values_are": "means over the cells", "cells_without_a_result": 0, "barrier_standard_error_eV": 0.1, "barrier_standard_error_is": "from the 0.14 eV by which such a contact's cells usually scatter", "chemical_potentials_against_the_elements_eV": {"Si": 0.0, "Er": -1.78, "Pt": -0.89}, "cells": [{"contact_face": "(111)", "contact_strains_percent": [-5.3, -5.3], "area_angstrom2": 89.7, "formula": "Er27Pt59Si112", "electron_barrier_eV": 0.64, "hole_barrier_eV": 0.48, "interface_energy_J_per_m2": -0.92, "rough_electron_barriers_at_the_semiconductors_upper_and_lower_faces_from_the_field_in_its_middle_eV": [0.69, 0.58], "depth_of_the_deepest_atom_whose_bonding_differs_from_the_bulks_angstrom": 3.9, "k_mesh": [4, 4, 1], "largest_force_eV_per_angstrom": 0.114, "relaxation_settled": true, "thickest_mixed_layer_angstrom": 3.1, "contact_atoms": 86, "contact_atoms_over_3.6_angstrom_from_the_semiconductors": 43, "structure_from_the_learned_potential": {"lattice_angstrom": [[-1.923, 9.993, 0.0], [-7.693, -6.662, 0.0], [1.478, -3.053, 42.815]], "species": ["Er", "Er", "Er", "Er", "Pt", "Pt", "Pt", "Pt", "Er", "Er", "Er", "Pt", "Pt", "Pt", "Si", "Si", "Si", "Er", "Pt", "Pt", "Pt", "Si", "Si", "Pt", "Si", "Pt", "Pt", "Er", "Pt", "Si", "Er", "Pt", "Pt", "Si", "Si", "Si", "Si", "Si", "Si", "Si", "Si", "Si", "Si", "Si", "Si", "Si", "Si", "Si", "Si", "Si", "Si", "Si", "Si", "Si", "Si", "Si", "Si", "Si", "Si", "Si", "Si", "Si", "Si", "Si", "Si", "Si", "Si", "Si", "Si", "Si", "Si", "Si", "Si", "Si", "Si", "Si", "Si", "Si", "Si", "Si", "Si", "Si", "Si", "Si", "Si", "Si", "Si", "Si", "Si", "Si", "Si", "Si", "Si", "Si", "Si", "Si", "Si", "Si", "Si", "Si", "Si", "Si", "Si", "Si", "Si", "Si", "Si", "Si", "Si", "Si", "Si", "Si", "Si", "Si", "Si", "Si", "Si", "Si", "Si", "Si", "Si", "Si", "Si", "Si", "Si", "Si", "Si", "Si", "Si", "Si", "Si", "Si", "Pt", "Pt", "Pt", "Pt", "Er", "Si", "Pt", "Si", "Si", "Si", "Pt", "Pt", "Pt", "Pt", "Si", "Pt", "Er", "Pt", "Si", "Er", "Er", "Er", "Pt", "Pt", "Pt", "Pt", "Er", "Er", "Er", "Er", "Pt", "Pt", "Pt", "Pt", "Pt", "Pt", "Pt", "Pt", "Pt", "Pt", "Pt", "Pt", "Er", "Er", "Er", "Er", "Pt", "Pt", "Pt", "Pt", "Er", "Er", "Er", "Er", "Pt", "Pt", "Pt", "Pt", "Pt", "Pt", "Pt", "Pt", "Pt", "Pt", "Pt", "Pt"], "cartesian_positions_angstrom": [[-8.275, 1.575, -15.991], [-3.908, 0.232, -15.754], [-7.491, -3.202, -15.842], [-4.749, 4.372, -15.572], [-6.599, -0.475, -15.249], [-7.584, 4.293, -15.0], [-2.435, 2.766, -15.119], [-3.543, 7.836, -14.767], [-0.793, 0.436, -14.462], [-4.418, -2.984, -14.223], [-1.864, 5.756, -13.611], [-6.81, 1.894, -13.395], [-3.192, -0.629, -13.116], [-6.951, -2.232, -13.192], [-5.608, -0.242, -13.027], [-6.492, 4.27, -12.831], [-1.208, 2.978, -12.831], [-4.004, 2.319, -12.693], [-6.844, -4.922, -12.451], [-4.524, 5.518, -12.345], [-2.952, 8.033, -12.072], [-8.694, 2.691, -12.039], [-3.265, -2.29, -11.162], [-2.415, 3.866, -10.852], [-6.229, 1.4, -10.836], [-5.026, -3.703, -10.655], [-4.408, -0.168, -10.727], [-1.521, 0.835, -10.598], [-5.534, 3.633, -10.57], [-2.954, 6.19, -10.439], [-7.389, -1.907, -10.48], [-8.467, 0.827, -10.409], [-8.289, 3.854, -9.947], [-1.976, 3.385, -8.507], [-5.639, -3.362, -8.394], [-3.929, -0.021, -8.395], [-3.828, 6.622, -8.257], [-5.726, 3.297, -8.248], [-7.73, 0.114, -8.233], [-0.004, -0.004, -8.107], [-1.992, 1.158, -7.533], [-7.683, -2.24, -7.536], [-3.812, -2.197, -7.474], [-7.638, 4.464, -7.457], [-3.821, 4.423, -7.444], [-1.967, 7.766, -7.405], [-5.756, 1.101, -7.425], [-7.693, -2.221, -5.104], [-1.923, 7.773, -5.104], [-5.77, 1.11, -5.104], [-7.693, 4.442, -5.104], [-1.923, 1.11, -5.104], [-3.846, 4.442, -5.104], [-3.846, -2.221, -5.104], [-5.77, -1.11, -4.318], [-7.693, 2.221, -4.318], [-3.846, 2.221, -4.318], [-5.77, 5.552, -4.318], [-7.693, -4.442, -4.318], [-1.923, 5.552, -4.318], [-1.923, -1.11, -4.318], [-5.77, -1.11, -1.963], [-7.693, 2.221, -1.963], [-3.846, 2.221, -1.963], [-5.77, 5.552, -1.963], [-7.693, -4.442, -1.963], [-1.923, 5.552, -1.963], [-1.923, -1.11, -1.963], [-3.846, 0.0, -1.178], [-5.77, 3.331, -1.178], [-1.923, 3.331, -1.178], [-3.846, 6.662, -1.178], [-5.77, -3.331, -1.178], [-7.693, 0.0, -1.178], [-1.923, 9.993, -1.178], [-3.846, 0.0, 1.178], [-5.77, 3.331, 1.178], [-1.923, 3.331, 1.178], [-3.846, 6.662, 1.178], [-5.77, -3.331, 1.178], [-7.693, 0.0, 1.178], [-1.923, 9.993, 1.178], [-1.923, 1.11, 1.963], [-3.846, 4.442, 1.963], [-7.693, -2.221, 1.963], [-1.923, 7.773, 1.963], [-3.846, -2.221, 1.963], [-5.77, 1.11, 1.963], [-7.693, 4.442, 1.963], [-1.923, 1.11, 4.318], [-3.846, 4.442, 4.318], [-7.693, -2.221, 4.318], [-1.923, 7.773, 4.318], [-3.846, -2.221, 4.318], [-5.77, 1.11, 4.318], [-7.693, 4.442, 4.318], [-7.693, -4.442, 5.104], [-1.923, 5.552, 5.104], [-5.77, -1.11, 5.104], [-7.693, 2.221, 5.104], [-1.923, -1.11, 5.104], [-3.846, 2.221, 5.104], [-5.77, 5.552, 5.104], [-7.701, -4.424, 7.439], [-3.866, 2.22, 7.454], [-1.952, -1.116, 7.464], [-5.764, 5.543, 7.468], [-5.781, -1.104, 7.468], [-7.69, 2.2, 7.473], [-1.93, 5.55, 7.474], [-0.011, 0.007, 8.155], [-5.766, -3.331, 8.218], [-1.943, 3.317, 8.237], [-5.776, 3.322, 8.28], [-3.842, 6.663, 8.283], [-3.874, 0.014, 8.267], [-7.701, -0.024, 8.32], [-7.684, -6.59, 10.47], [-5.762, -3.34, 10.56], [-1.961, 3.323, 10.584], [-5.778, 3.346, 10.65], [-3.844, 6.672, 10.666], [-3.891, 0.034, 10.644], [-7.662, -0.036, 10.726], [-1.899, 7.877, 11.343], [-3.872, -2.196, 11.38], [-7.717, 4.456, 11.416], [-1.931, 1.079, 11.402], [-7.694, -2.366, 11.464], [-3.848, 4.434, 11.517], [-5.784, 1.153, 11.558], [-1.753, 9.095, 13.439], [-1.912, 0.228, 13.64], [-3.335, -2.145, 13.672], [-7.603, -3.21, 13.715], [-7.799, 4.334, 13.732], [-1.339, 6.001, 13.752], [-2.304, 2.546, 13.844], [-3.859, 4.398, 13.892], [-5.887, 1.393, 13.968], [-5.884, 5.661, 14.073], [-5.579, -2.079, 14.202], [-7.893, 1.956, 15.151], [-2.998, 8.011, 15.262], [-3.957, 1.496, 15.358], [-6.254, -0.297, 15.598], [-3.499, 5.797, 15.978], [-2.048, 3.776, 15.959], [-0.254, 1.081, 15.91], [-5.542, -3.891, 15.951], [-7.493, -2.38, 16.058], [-5.661, 3.609, 16.234], [-3.615, -1.362, 16.576], [-8.706, 0.192, 17.315], [-2.592, 1.29, 17.708], [-7.903, 3.002, 17.826], [-3.891, 6.593, 18.18], [-6.339, -1.894, 18.012], [-5.469, 0.883, 18.418], [-6.686, 5.87, 18.749], [-2.571, 3.989, 18.703], [-0.879, -0.66, 18.849], [-7.891, 1.753, 20.304], [-4.347, 5.227, 20.8], [-6.996, -3.184, 20.367], [-3.333, 0.312, 20.192], [-8.24, 4.253, 20.708], [-4.987, 7.744, 20.431], [-7.986, -0.813, 19.84], [-3.522, 2.735, 21.171], [-5.758, 3.367, 19.522], [-2.47, 7.091, 20.61], [-5.453, -1.157, 20.614], [-1.198, 1.777, 20.262], [-6.704, 6.199, 22.195], [-2.941, 9.575, 22.182], [-5.684, 1.29, 21.983], [-1.704, 4.607, 21.949], [-8.599, 0.721, 22.864], [-4.858, 3.994, 23.196], [-7.703, -4.332, 22.708], [-3.738, -0.975, 22.752], [-7.64, 3.348, 23.617], [-3.836, 6.675, 23.657], [-6.702, -1.486, 23.436], [-2.725, 2.146, 23.941], [-1.474, 5.464, 24.851], [-5.596, 2.73, 25.643], [-0.35, 0.75, 24.948], [-4.506, -2.184, 25.09], [-2.165, 8.123, 25.434], [-5.816, 5.295, 25.376], [-1.028, 2.979, 26.379], [-4.914, 0.408, 24.75], [-7.4, 0.833, 25.375], [-3.468, 4.154, 25.913], [-6.414, -3.923, 25.028], [-2.512, -0.563, 25.207]]}, "structure_relaxed_in_r2scan": {"lattice_angstrom": [[-1.923, 9.993, 0.0], [-7.693, -6.662, 0.0], [1.419, -3.022, 42.522]], "species": ["Er", "Er", "Er", "Er", "Pt", "Pt", "Pt", "Pt", "Er", "Er", "Er", "Pt", "Pt", "Pt", "Si", "Si", "Si", "Er", "Pt", "Pt", "Pt", "Si", "Si", "Pt", "Si", "Pt", "Pt", "Er", "Pt", "Si", "Er", "Pt", "Pt", "Si", "Si", "Si", "Si", "Si", "Si", "Si", "Si", "Si", "Si", "Si", "Si", "Si", "Si", "Si", "Si", "Si", "Si", "Si", "Si", "Si", "Si", "Si", "Si", "Si", "Si", "Si", "Si", "Si", "Si", "Si", "Si", "Si", "Si", "Si", "Si", "Si", "Si", "Si", "Si", "Si", "Si", "Si", "Si", "Si", "Si", "Si", "Si", "Si", "Si", "Si", "Si", "Si", "Si", "Si", "Si", "Si", "Si", "Si", "Si", "Si", "Si", "Si", "Si", "Si", "Si", "Si", "Si", "Si", "Si", "Si", "Si", "Si", "Si", "Si", "Si", "Si", "Si", "Si", "Si", "Si", "Si", "Si", "Si", "Si", "Si", "Si", "Si", "Si", "Si", "Si", "Si", "Si", "Si", "Si", "Si", "Si", "Si", "Si", "Pt", "Pt", "Pt", "Pt", "Er", "Si", "Pt", "Si", "Si", "Si", "Pt", "Pt", "Pt", "Pt", "Si", "Pt", "Er", "Pt", "Si", "Er", "Er", "Er", "Pt", "Pt", "Pt", "Pt", "Er", "Er", "Er", "Er", "Pt", "Pt", "Pt", "Pt", "Pt", "Pt", "Pt", "Pt", "Pt", "Pt", "Pt", "Pt", "Er", "Er", "Er", "Er", "Pt", "Pt", "Pt", "Pt", "Er", "Er", "Er", "Er", "Pt", "Pt", "Pt", "Pt", "Pt", "Pt", "Pt", "Pt", "Pt", "Pt", "Pt", "Pt"], "cartesian_positions_angstrom": [[-8.349, 1.572, -15.864], [-3.831, 0.285, -15.739], [-7.522, -2.923, -15.662], [-4.748, 4.487, -15.493], [-6.517, -0.288, -15.149], [-7.548, 4.163, -14.862], [-2.461, 2.798, -15.07], [-3.487, 7.934, -14.736], [-0.756, 0.536, -14.505], [-4.383, -2.916, -14.08], [-1.921, 5.811, -13.503], [-6.878, 1.928, -13.193], [-3.135, -0.532, -13.099], [-6.904, -2.084, -13.1], [-5.504, -0.149, -12.977], [-6.521, 4.369, -12.723], [-1.216, 3.046, -12.887], [-4.026, 2.417, -12.701], [-6.922, -4.852, -12.47], [-4.499, 5.53, -12.303], [-2.964, 8.051, -12.023], [-8.777, 2.783, -11.871], [-3.225, -2.2, -11.062], [-2.404, 3.788, -10.856], [-6.186, 1.351, -10.801], [-5.017, -3.654, -10.738], [-4.306, -0.092, -10.682], [-1.58, 0.894, -10.569], [-5.649, 3.579, -10.547], [-2.95, 6.15, -10.436], [-7.47, -2.132, -10.438], [-8.411, 0.644, -10.545], [-8.417, 4.081, -9.922], [-1.968, 3.346, -8.466], [-5.624, -3.402, -8.431], [-3.929, -0.038, -8.342], [-3.835, 6.582, -8.26], [-5.736, 3.269, -8.221], [-7.747, 0.062, -8.302], [-0.02, -0.058, -8.103], [-1.991, 1.123, -7.509], [-7.663, -2.271, -7.542], [-3.816, -2.234, -7.467], [-7.659, 4.412, -7.452], [-3.824, 4.385, -7.436], [-1.966, 7.711, -7.414], [-5.786, 1.066, -7.433], [-7.693, -2.221, -5.104], [-1.923, 7.773, -5.104], [-5.77, 1.11, -5.104], [-7.693, 4.442, -5.104], [-1.923, 1.11, -5.104], [-3.846, 4.442, -5.104], [-3.846, -2.221, -5.104], [-5.77, -1.11, -4.318], [-7.693, 2.221, -4.318], [-3.846, 2.221, -4.318], [-5.77, 5.552, -4.318], [-7.693, -4.442, -4.318], [-1.923, 5.552, -4.318], [-1.923, -1.11, -4.318], [-5.77, -1.11, -1.963], [-7.693, 2.221, -1.963], [-3.846, 2.221, -1.963], [-5.77, 5.552, -1.963], [-7.693, -4.442, -1.963], [-1.923, 5.552, -1.963], [-1.923, -1.11, -1.963], [-3.846, 0.0, -1.178], [-5.77, 3.331, -1.178], [-1.923, 3.331, -1.178], [-3.846, 6.662, -1.178], [-5.77, -3.331, -1.178], [-7.693, 0.0, -1.178], [-1.923, 9.993, -1.178], [-3.846, 0.0, 1.178], [-5.77, 3.331, 1.178], [-1.923, 3.331, 1.178], [-3.846, 6.662, 1.178], [-5.77, -3.331, 1.178], [-7.693, 0.0, 1.178], [-1.923, 9.993, 1.178], [-1.923, 1.11, 1.963], [-3.846, 4.442, 1.963], [-7.693, -2.221, 1.963], [-1.923, 7.773, 1.963], [-3.846, -2.221, 1.963], [-5.77, 1.11, 1.963], [-7.693, 4.442, 1.963], [-1.923, 1.11, 4.318], [-3.846, 4.442, 4.318], [-7.693, -2.221, 4.318], [-1.923, 7.773, 4.318], [-3.846, -2.221, 4.318], [-5.77, 1.11, 4.318], [-7.693, 4.442, 4.318], [-7.693, -4.442, 5.104], [-1.923, 5.552, 5.104], [-5.77, -1.11, 5.104], [-7.693, 2.221, 5.104], [-1.923, -1.11, 5.104], [-3.846, 2.221, 5.104], [-5.77, 5.552, 5.104], [-7.692, -4.436, 7.441], [-3.858, 2.206, 7.458], [-1.948, -1.123, 7.468], [-5.754, 5.533, 7.47], [-5.777, -1.11, 7.472], [-7.681, 2.188, 7.48], [-1.92, 5.538, 7.483], [-0.002, -0.005, 8.161], [-5.756, -3.338, 8.208], [-1.934, 3.302, 8.235], [-5.765, 3.311, 8.282], [-3.836, 6.653, 8.282], [-3.866, 0.0, 8.28], [-7.696, -0.034, 8.334], [-7.671, -6.608, 10.48], [-5.758, -3.345, 10.542], [-1.953, 3.297, 10.583], [-5.761, 3.332, 10.653], [-3.838, 6.647, 10.667], [-3.882, 0.018, 10.667], [-7.67, -0.055, 10.756], [-1.909, 7.857, 11.368], [-3.871, -2.225, 11.378], [-7.703, 4.456, 11.381], [-1.91, 1.06, 11.409], [-7.688, -2.392, 11.465], [-3.821, 4.416, 11.509], [-5.778, 1.138, 11.563], [-1.842, 9.028, 13.481], [-1.974, 0.201, 13.664], [-3.329, -2.235, 13.673], [-7.602, -3.187, 13.743], [-7.837, 4.254, 13.696], [-1.231, 5.998, 13.784], [-2.292, 2.558, 13.819], [-3.817, 4.428, 13.901], [-5.854, 1.374, 13.959], [-5.928, 5.561, 13.96], [-5.551, -2.099, 14.24], [-7.881, 1.91, 15.124], [-3.014, 7.973, 15.331], [-3.941, 1.52, 15.36], [-6.243, -0.293, 15.601], [-3.415, 5.719, 15.972], [-1.984, 3.747, 15.963], [-0.273, 1.071, 15.822], [-5.515, -3.984, 15.916], [-7.438, -2.418, 16.092], [-5.648, 3.602, 16.197], [-3.583, -1.276, 16.521], [-8.654, 0.184, 17.287], [-2.559, 1.306, 17.658], [-7.953, 3.162, 17.708], [-3.927, 6.647, 18.091], [-6.258, -1.875, 17.99], [-5.402, 0.875, 18.327], [-6.658, 5.854, 18.697], [-2.668, 4.019, 18.646], [-0.881, -0.67, 18.756], [-7.889, 1.717, 20.049], [-4.391, 5.218, 20.738], [-6.888, -3.199, 20.266], [-3.291, 0.332, 20.09], [-8.162, 4.212, 20.713], [-5.063, 7.752, 20.386], [-8.099, -0.898, 19.751], [-3.476, 2.746, 21.085], [-5.721, 3.336, 19.327], [-2.535, 7.146, 20.557], [-5.506, -1.038, 20.549], [-1.132, 1.79, 20.13], [-6.72, 6.231, 22.147], [-2.903, 9.681, 22.074], [-5.71, 1.438, 21.804], [-1.705, 4.629, 21.847], [-8.496, 0.815, 22.646], [-4.836, 3.997, 23.128], [-7.699, -4.26, 22.586], [-3.728, -0.794, 22.611], [-7.614, 3.368, 23.574], [-3.854, 6.76, 23.4], [-6.679, -1.336, 23.281], [-2.687, 2.208, 23.796], [-1.529, 5.5, 24.586], [-5.775, 2.893, 25.709], [-0.303, 0.804, 24.812], [-4.546, -2.007, 24.892], [-2.225, 8.153, 25.157], [-5.818, 5.461, 25.151], [-1.054, 3.014, 26.223], [-4.935, 0.64, 24.568], [-7.441, 0.853, 25.237], [-3.506, 4.16, 25.713], [-6.443, -3.773, 24.874], [-2.544, -0.404, 25.041]]}}, {"contact_face": "(111)", "contact_strains_percent": [-5.3, -5.3], "area_angstrom2": 89.7, "formula": "Er27Pt58Si102", "electron_barrier_eV": 0.62, "hole_barrier_eV": 0.5, "interface_energy_J_per_m2": -0.77, "rough_electron_barriers_at_the_semiconductors_upper_and_lower_faces_from_the_field_in_its_middle_eV": [0.74, 0.49], "depth_of_the_deepest_atom_whose_bonding_differs_from_the_bulks_angstrom": 4.0, "k_mesh": [4, 4, 1], "largest_force_eV_per_angstrom": 0.064, "relaxation_settled": true, "thickest_mixed_layer_angstrom": 3.1, "contact_atoms": 85, "contact_atoms_over_3.6_angstrom_from_the_semiconductors": 42, "structure_from_the_learned_potential": {"lattice_angstrom": [[-1.923, 9.993, 0.0], [-7.693, -6.662, 0.0], [-2.189, -1.386, 40.137]], "species": ["Er", "Er", "Er", "Er", "Pt", "Pt", "Pt", "Er", "Er", "Pt", "Er", "Er", "Pt", "Pt", "Pt", "Si", "Si", "Si", "Si", "Si", "Si", "Pt", "Pt", "Pt", "Si", "Si", "Si", "Pt", "Pt", "Er", "Pt", "Er", "Si", "Si", "Pt", "Si", "Si", "Si", "Si", "Si", "Si", "Si", "Si", "Si", "Si", "Si", "Si", "Si", "Si", "Si", "Si", "Si", "Si", "Si", "Si", "Si", "Si", "Si", "Si", "Si", "Si", "Si", "Si", "Si", "Si", "Si", "Si", "Si", "Si", "Si", "Si", "Si", "Si", "Si", "Si", "Si", "Si", "Si", "Si", "Si", "Si", "Si", "Si", "Si", "Si", "Si", "Si", "Si", "Si", "Si", "Si", "Si", "Si", "Si", "Si", "Si", "Si", "Si", "Si", "Si", "Si", "Si", "Si", "Si", "Si", "Si", "Si", "Si", "Si", "Si", "Si", "Si", "Si", "Si", "Si", "Si", "Si", "Si", "Si", "Pt", "Pt", "Si", "Si", "Er", "Si", "Pt", "Pt", "Pt", "Pt", "Si", "Si", "Pt", "Pt", "Pt", "Si", "Pt", "Pt", "Si", "Pt", "Er", "Er", "Er", "Er", "Pt", "Pt", "Pt", "Pt", "Er", "Er", "Er", "Er", "Pt", "Pt", "Pt", "Pt", "Pt", "Pt", "Pt", "Pt", "Pt", "Pt", "Pt", "Pt", "Er", "Er", "Er", "Er", "Pt", "Pt", "Pt", "Pt", "Er", "Er", "Er", "Er", "Pt", "Pt", "Pt", "Pt", "Pt", "Pt", "Pt", "Pt", "Pt", "Pt", "Pt", "Pt"], "cartesian_positions_angstrom": [[-4.876, -1.673, -16.464], [-6.175, 3.185, -16.273], [-2.223, 7.156, -16.285], [-1.071, 1.436, -15.581], [-7.01, 0.56, -15.399], [-3.17, 3.942, -14.863], [-2.158, -1.241, -14.794], [-5.249, 6.002, -14.688], [-4.082, 1.124, -14.767], [-6.086, -5.125, -14.584], [-7.988, -1.794, -14.336], [-8.782, 2.202, -13.664], [-4.966, -1.372, -13.562], [-5.847, 2.95, -13.311], [-2.845, 6.554, -13.041], [-2.111, 2.934, -12.963], [-5.684, -3.533, -12.88], [-7.719, -5.164, -12.736], [-6.387, 0.523, -12.95], [-2.787, -1.769, -12.593], [-4.036, 4.389, -12.543], [-2.345, 0.628, -12.389], [-7.798, -2.993, -11.701], [-6.027, 5.331, -11.56], [-4.093, 2.058, -11.514], [-2.023, 5.017, -11.163], [-2.066, 7.872, -11.04], [-7.816, -0.129, -11.007], [-7.684, -6.414, -10.653], [-6.878, 2.627, -10.57], [-4.172, 7.001, -10.484], [-5.255, -1.522, -10.572], [-6.221, -4.409, -10.45], [-2.286, -0.588, -10.296], [-3.901, 4.031, -9.983], [-7.661, -0.038, -8.536], [-2.013, 3.349, -8.393], [-9.542, 3.342, -8.261], [-3.685, -0.068, -8.311], [-3.839, 6.722, -8.188], [-5.845, -3.43, -8.241], [-5.574, 3.369, -8.142], [-5.721, 1.075, -7.574], [-7.762, -2.217, -7.547], [-1.847, 1.143, -7.476], [-1.837, 7.769, -7.471], [-3.889, -2.261, -7.446], [-7.594, 4.39, -7.426], [-3.739, 4.53, -7.37], [-7.693, -2.221, -5.104], [-1.923, 7.773, -5.104], [-5.77, 1.11, -5.104], [-7.693, 4.442, -5.104], [-1.923, 1.11, -5.104], [-3.846, 4.442, -5.104], [-3.846, -2.221, -5.104], [-5.77, -1.11, -4.318], [-7.693, 2.221, -4.318], [-3.846, 2.221, -4.318], [-5.77, 5.552, -4.318], [-7.693, -4.442, -4.318], [-1.923, 5.552, -4.318], [-1.923, -1.11, -4.318], [-5.77, -1.11, -1.963], [-7.693, 2.221, -1.963], [-3.846, 2.221, -1.963], [-5.77, 5.552, -1.963], [-7.693, -4.442, -1.963], [-1.923, 5.552, -1.963], [-1.923, -1.11, -1.963], [-3.846, 0.0, -1.178], [-5.77, 3.331, -1.178], [-1.923, 3.331, -1.178], [-3.846, 6.662, -1.178], [-5.77, -3.331, -1.178], [-7.693, 0.0, -1.178], [-1.923, 9.993, -1.178], [-3.846, 0.0, 1.178], [-5.77, 3.331, 1.178], [-1.923, 3.331, 1.178], [-3.846, 6.662, 1.178], [-5.77, -3.331, 1.178], [-7.693, 0.0, 1.178], [-1.923, 9.993, 1.178], [-1.923, 1.11, 1.963], [-3.846, 4.442, 1.963], [-7.693, -2.221, 1.963], [-1.923, 7.773, 1.963], [-3.846, -2.221, 1.963], [-5.77, 1.11, 1.963], [-7.693, 4.442, 1.963], [-1.923, 1.11, 4.318], [-3.846, 4.442, 4.318], [-7.693, -2.221, 4.318], [-1.923, 7.773, 4.318], [-3.846, -2.221, 4.318], [-5.77, 1.11, 4.318], [-7.693, 4.442, 4.318], [-7.693, -4.442, 5.104], [-1.923, 5.552, 5.104], [-5.77, -1.11, 5.104], [-7.693, 2.221, 5.104], [-1.923, -1.11, 5.104], [-3.846, 2.221, 5.104], [-5.77, 5.552, 5.104], [-5.752, 5.538, 7.405], [-3.865, 2.259, 7.454], [-1.903, -1.054, 7.447], [-1.76, 5.608, 7.596], [-7.626, 2.227, 7.426], [-5.689, -1.047, 7.457], [-7.663, -4.429, 7.461], [-7.65, -6.668, 8.123], [-3.827, 0.057, 8.207], [-3.858, 6.676, 8.222], [-5.694, -3.288, 8.243], [-5.798, 3.369, 8.369], [-1.942, 3.141, 8.462], [-7.478, 0.106, 8.387], [-2.446, 5.024, 9.877], [-7.882, -5.823, 10.27], [-5.894, -4.66, 10.332], [-4.711, 6.915, 10.461], [-1.791, 7.966, 10.656], [-4.103, 0.237, 10.558], [-6.663, 0.248, 10.701], [-5.078, -2.476, 10.637], [-6.509, 3.403, 10.683], [-2.459, 2.26, 10.778], [-4.242, 3.912, 11.12], [-8.088, -1.642, 11.237], [-2.805, -1.289, 11.938], [-3.524, 5.908, 12.277], [-7.345, -3.687, 12.159], [-1.432, 0.648, 12.42], [-8.615, 3.56, 12.708], [-4.689, 1.895, 12.379], [-7.025, 1.787, 12.707], [-8.525, -0.13, 13.052], [-6.356, 5.625, 12.879], [-5.552, -0.843, 13.243], [-2.222, 3.482, 13.579], [-3.065, 8.092, 14.343], [-2.986, 0.466, 14.223], [-6.718, -2.959, 14.75], [-4.115, 5.532, 14.977], [-7.885, 1.935, 14.955], [-7.512, -5.573, 15.338], [-5.252, 2.904, 15.183], [-8.336, -0.78, 15.818], [-4.189, -2.65, 15.952], [-7.189, 0.85, 17.92], [-2.86, 4.442, 17.126], [-5.824, -4.116, 17.616], [-2.444, -0.585, 16.834], [-7.365, 3.34, 17.248], [-3.731, 6.872, 17.57], [-6.338, -1.56, 17.97], [-2.651, 1.987, 16.335], [-9.528, 1.878, 17.124], [-5.317, 4.817, 17.793], [-8.216, -3.327, 17.136], [-5.093, 0.14, 16.059], [-8.072, -5.85, 18.723], [-3.891, -2.137, 19.216], [-9.096, -0.753, 19.193], [-4.612, 1.87, 18.38], [-5.684, -0.1, 20.273], [-2.181, 2.952, 19.394], [-7.076, 4.536, 19.817], [-2.949, 8.36, 19.805], [-7.7, 1.981, 20.552], [-4.308, 4.774, 20.549], [-7.032, -3.103, 20.322], [-2.962, 0.869, 21.248], [-4.936, -1.322, 22.74], [-1.438, 1.871, 23.451], [-6.415, 3.744, 22.876], [-2.239, 6.795, 21.924], [-5.628, 1.223, 22.769], [-1.716, 4.166, 21.868], [-4.896, -3.841, 21.957], [-1.098, -0.736, 22.829], [-7.488, -0.639, 22.348], [-3.772, 3.088, 23.136], [-7.016, -5.622, 21.87], [-2.791, -2.375, 21.706]]}, "structure_relaxed_in_r2scan": {"lattice_angstrom": [[-1.923, 9.993, 0.0], [-7.693, -6.662, 0.0], [-2.347, -1.709, 40.067]], "species": ["Er", "Er", "Er", "Er", "Pt", "Pt", "Pt", "Er", "Er", "Pt", "Er", "Er", "Pt", "Pt", "Pt", "Si", "Si", "Si", "Si", "Si", "Si", "Pt", "Pt", "Pt", "Si", "Si", "Si", "Pt", "Pt", "Er", "Pt", "Er", "Si", "Si", "Pt", "Si", "Si", "Si", "Si", "Si", "Si", "Si", "Si", "Si", "Si", "Si", "Si", "Si", "Si", "Si", "Si", "Si", "Si", "Si", "Si", "Si", "Si", "Si", "Si", "Si", "Si", "Si", "Si", "Si", "Si", "Si", "Si", "Si", "Si", "Si", "Si", "Si", "Si", "Si", "Si", "Si", "Si", "Si", "Si", "Si", "Si", "Si", "Si", "Si", "Si", "Si", "Si", "Si", "Si", "Si", "Si", "Si", "Si", "Si", "Si", "Si", "Si", "Si", "Si", "Si", "Si", "Si", "Si", "Si", "Si", "Si", "Si", "Si", "Si", "Si", "Si", "Si", "Si", "Si", "Si", "Si", "Si", "Si", "Si", "Pt", "Pt", "Si", "Si", "Er", "Si", "Pt", "Pt", "Pt", "Pt", "Si", "Si", "Pt", "Pt", "Pt", "Si", "Pt", "Pt", "Si", "Pt", "Er", "Er", "Er", "Er", "Pt", "Pt", "Pt", "Pt", "Er", "Er", "Er", "Er", "Pt", "Pt", "Pt", "Pt", "Pt", "Pt", "Pt", "Pt", "Pt", "Pt", "Pt", "Pt", "Er", "Er", "Er", "Er", "Pt", "Pt", "Pt", "Pt", "Er", "Er", "Er", "Er", "Pt", "Pt", "Pt", "Pt", "Pt", "Pt", "Pt", "Pt", "Pt", "Pt", "Pt", "Pt"], "cartesian_positions_angstrom": [[-4.658, -1.684, -16.553], [-6.264, 3.05, -16.069], [-2.38, 7.178, -16.198], [-0.874, 1.307, -15.67], [-7.142, 0.403, -15.596], [-3.197, 3.992, -14.816], [-2.15, -1.184, -14.762], [-5.292, 5.962, -14.592], [-3.999, 1.107, -14.791], [-6.032, -5.247, -14.506], [-8.018, -1.748, -14.166], [-8.788, 2.089, -13.628], [-4.933, -1.433, -13.638], [-5.798, 2.916, -13.254], [-2.871, 6.524, -13.002], [-2.102, 2.868, -12.99], [-5.676, -3.543, -12.864], [-7.689, -5.304, -12.721], [-6.387, 0.504, -13.134], [-2.772, -1.78, -12.591], [-3.984, 4.354, -12.517], [-2.322, 0.599, -12.352], [-7.789, -3.141, -11.671], [-5.997, 5.311, -11.552], [-4.062, 2.002, -11.48], [-1.97, 4.929, -11.153], [-2.058, 7.851, -10.965], [-7.843, -0.158, -11.098], [-7.621, -6.469, -10.62], [-6.83, 2.564, -10.643], [-4.175, 6.986, -10.46], [-5.25, -1.456, -10.698], [-6.147, -4.43, -10.397], [-2.295, -0.598, -10.288], [-3.863, 4.011, -10.016], [-7.695, -0.022, -8.563], [-2.02, 3.339, -8.39], [-9.573, 3.35, -8.224], [-3.737, -0.052, -8.314], [-3.838, 6.7, -8.148], [-5.83, -3.364, -8.242], [-5.62, 3.376, -8.205], [-5.751, 1.082, -7.583], [-7.766, -2.203, -7.555], [-1.884, 1.148, -7.46], [-1.851, 7.773, -7.462], [-3.867, -2.241, -7.442], [-7.631, 4.408, -7.439], [-3.767, 4.493, -7.378], [-7.693, -2.221, -5.104], [-1.923, 7.773, -5.104], [-5.77, 1.11, -5.104], [-7.693, 4.442, -5.104], [-1.923, 1.11, -5.104], [-3.846, 4.442, -5.104], [-3.846, -2.221, -5.104], [-5.77, -1.11, -4.318], [-7.693, 2.221, -4.318], [-3.846, 2.221, -4.318], [-5.77, 5.552, -4.318], [-7.693, -4.442, -4.318], [-1.923, 5.552, -4.318], [-1.923, -1.11, -4.318], [-5.77, -1.11, -1.963], [-7.693, 2.221, -1.963], [-3.846, 2.221, -1.963], [-5.77, 5.552, -1.963], [-7.693, -4.442, -1.963], [-1.923, 5.552, -1.963], [-1.923, -1.11, -1.963], [-3.846, 0.0, -1.178], [-5.77, 3.331, -1.178], [-1.923, 3.331, -1.178], [-3.846, 6.662, -1.178], [-5.77, -3.331, -1.178], [-7.693, 0.0, -1.178], [-1.923, 9.993, -1.178], [-3.846, 0.0, 1.178], [-5.77, 3.331, 1.178], [-1.923, 3.331, 1.178], [-3.846, 6.662, 1.178], [-5.77, -3.331, 1.178], [-7.693, 0.0, 1.178], [-1.923, 9.993, 1.178], [-1.923, 1.11, 1.963], [-3.846, 4.442, 1.963], [-7.693, -2.221, 1.963], [-1.923, 7.773, 1.963], [-3.846, -2.221, 1.963], [-5.77, 1.11, 1.963], [-7.693, 4.442, 1.963], [-1.923, 1.11, 4.318], [-3.846, 4.442, 4.318], [-7.693, -2.221, 4.318], [-1.923, 7.773, 4.318], [-3.846, -2.221, 4.318], [-5.77, 1.11, 4.318], [-7.693, 4.442, 4.318], [-7.693, -4.442, 5.104], [-1.923, 5.552, 5.104], [-5.77, -1.11, 5.104], [-7.693, 2.221, 5.104], [-1.923, -1.11, 5.104], [-3.846, 2.221, 5.104], [-5.77, 5.552, 5.104], [-5.763, 5.537, 7.437], [-3.864, 2.306, 7.447], [-1.936, -1.077, 7.44], [-1.768, 5.618, 7.54], [-7.642, 2.226, 7.456], [-5.716, -1.1, 7.468], [-7.66, -4.377, 7.46], [-7.682, -6.651, 8.077], [-3.834, 0.095, 8.204], [-3.887, 6.689, 8.293], [-5.701, -3.314, 8.305], [-5.789, 3.374, 8.355], [-1.928, 3.209, 8.426], [-7.494, 0.077, 8.438], [-2.234, 5.221, 9.875], [-7.976, -5.879, 10.239], [-5.899, -4.892, 10.413], [-4.783, 7.121, 10.482], [-1.673, 8.077, 10.778], [-4.036, 0.521, 10.512], [-6.569, 0.342, 10.745], [-5.209, -2.621, 10.714], [-6.263, 3.367, 10.704], [-2.409, 2.42, 10.757], [-4.054, 4.086, 11.111], [-7.923, -1.592, 11.325], [-2.69, -1.016, 11.87], [-3.456, 6.129, 12.21], [-7.511, -3.782, 12.107], [-1.324, 0.927, 12.512], [-8.496, 3.641, 12.659], [-4.494, 2.157, 12.561], [-6.847, 1.89, 12.73], [-8.405, -0.042, 13.094], [-6.282, 5.631, 12.84], [-5.263, -0.654, 13.2], [-2.156, 3.842, 13.661], [-3.063, 8.209, 14.4], [-2.795, 0.716, 14.3], [-6.676, -2.744, 14.404], [-4.28, 5.679, 14.8], [-7.867, 2.138, 14.884], [-7.379, -5.362, 15.325], [-5.116, 2.916, 15.257], [-7.947, -0.616, 15.853], [-4.389, -2.714, 16.023], [-7.43, 0.757, 18.29], [-2.645, 4.507, 16.56], [-5.629, -4.221, 17.909], [-2.486, -0.69, 16.724], [-7.174, 3.227, 17.228], [-3.744, 6.83, 17.259], [-6.126, -1.525, 18.056], [-2.546, 1.909, 16.652], [-9.516, 1.953, 17.064], [-5.003, 4.654, 18.092], [-8.016, -3.263, 17.198], [-5.008, 0.165, 15.962], [-8.009, -5.868, 18.712], [-3.751, -2.387, 19.28], [-9.535, -0.879, 19.032], [-4.774, 1.67, 18.406], [-5.574, -0.213, 20.373], [-2.294, 2.846, 19.228], [-6.966, 3.995, 19.838], [-2.999, 8.366, 19.768], [-7.844, 1.658, 20.83], [-4.36, 4.37, 20.806], [-7.073, -3.025, 20.221], [-2.85, 0.928, 21.247], [-4.934, -1.602, 22.644], [-1.453, 1.605, 23.634], [-6.648, 3.467, 22.912], [-2.217, 6.496, 21.762], [-5.627, 0.977, 22.852], [-1.681, 3.843, 21.86], [-4.927, -4.107, 21.703], [-0.997, -0.884, 22.544], [-7.482, -0.882, 22.442], [-3.827, 2.894, 23.216], [-7.162, -5.614, 21.571], [-2.745, -2.695, 21.756]]}}], "notes_on_the_results": {"notes": ["in all of its cells the two crystals have mixed, so the interface isn't abrupt: the barrier there is that of the mixed layer found, and not of the contact's own crystal and face, and the interface energy includes the heat of that reaction, as far as this thin cell and short search let it go", "the search could add or remove atoms at the chemical potentials given, as if from a reservoir, and the interface energy includes what that gained; had the two crystals been their only source, with pure elements left over, the same cells would give −0.49 J/m², or less if those elements reacted in turn", "in cell 2 the thin contact has sheared, changed its structure or lost its order, as most atoms in its middle have left its crystal's sites, and the interface energy includes what that gained", "the bulk lattices, and any relaxation that isn't's, with its printed forces, are from older builds, which hold a lanthanide's 4f shell in the core by other PAW files: pslibrary's, with an added f projector"]}, "run_times": ["structure search with the learned potential PET-MAD, 2 runs (187 to 198 atoms): 841 to 1,047 s each on 16 vCPUs (AMD EPYC).", "r²SCAN relaxation in our DFT code, 2 runs (187 to 198 atoms): 399 to 695 s each on 16 vCPUs (AMD EPYC).", "structure search with the learned potential PET-MAD, 2 runs (184 to 197 atoms): 1,419 to 1,463 s each on 16 vCPUs (AMD EPYC).", "r²SCAN single point of a contact's cell in our DFT code (198 atoms): 670 s on 60 vCPUs (Intel Xeon).", "r²SCAN single point of the bulk semiconductor in our DFT code (2 atoms): 5 s on 16 vCPUs (AMD EPYC).", "r²SCAN single points of the bulk references in our DFT code, 2 runs (1 to 2 atoms): 3 to 4 s each on 16 vCPUs (AMD EPYC).", "r²SCAN single points of the bulk references in our DFT code, 2 runs (2 to 6 atoms): 4 to 7 s each on 8 vCPUs (AMD EPYC).", "r²SCAN single point of a contact's cell in our DFT code (187 atoms): 120 s on 32 vCPUs (AMD EPYC)."]}